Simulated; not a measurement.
{"formula": "LaCuO2", "space_group": "P6_3/mmc", "property": "surface energy and band edges", "of": {"face": "(1 0 -1 2)", "termination": "half a plane of O, with half a plane of O at 0.08 Å and CuO at 1.02 Å beneath it as cut"}, "method": {"name": "r²SCAN on a slab, with HSE06 for the band edges that are marked so", "program": "dft", "known_error": "In our tests on ten faces, ionisation energies were on average 0.4 eV off in HSE06 and 0.8 in r²SCAN, and up to 1.1 and 1.7 too low (MgO), and seven faces' affinities 0.3 and 0.4 eV off on average, and up to 0.9 and 1.2; the surface energy is untested."}, "notes": ["The band edges are the crystal's own, and leave out the face's states in the gap.", "The cut isn't flat, but goes round some atoms.", "The cut breaks 9.9 La–O (2.45 Å) and 2.0 Cu–O (1.79 Å) bonds per nm², for the two new faces together.", "The slab is bare and stoichiometric. A learned potential (PET-OMat) chose its cut and starting positions, from which r²SCAN relaxed it, with its middle held. A reconstruction may have been missed.", "The remaining notes are on the crystal's structure and ground state.", "r²SCAN binds monovalent Cu in oxides too weakly against divalent Cu and the metal, by about 0.1 eV for each Cu atom in our test against measurement. So it makes Cu₂O unstable against CuO and Cu, though the real one is stable.", "r²SCAN puts Cu's and Ag's filled d levels too high, so such a compound's gap is typically 0.8 to 1.5 eV too narrow, and can close."], "caution": "Some of these results are doubtful; see the notes after them.", "values": {"surface_energy_J_per_m2": 0.86, "ionisation_energy_eV": 4.64, "electron_affinity_eV": 1.89, "ionisation_energy_hse06_eV": 5.44, "electron_affinity_hse06_eV": 1.62, "gap_at_face_eV": 2.44, "filled_surface_states_above_valence_top_eV": 0.16, "empty_surface_states_below_conduction_bottom_eV": 0.15, "tensile_surface_stress_averaged_over_directions_N_per_m": 0.8, "outer_atoms_move_out_from_slab_middle_A": {"O": -0.45}}, "structure": {"cell": {"a": 3.851, "c": 11.267}, "sites": [["La", "2a", 0, 0, 0], ["Cu", "2c", "1/3", "2/3", 0.25], ["O", "4f", "1/3", "2/3", 0.0907]], "relaxed_in": "r²SCAN", "starting_structure": "a calculated one from the Open Quantum Materials Database", "slab": {"atoms": 96, "thickness_A": 17.2, "surface_cell": {"a": 7.7, "b": 13.09, "gamma": 90.0}}}, "ground_state": {"method": "r²SCAN", "program": "dft", "energy_above_hull_meV_per_atom": 19, "magnetic_order": "none"}, "notes_on_the_results": {"notes": ["Relaxing forms new Cu–O bonds of 1.86 Å in place of severed ones.", "It moves O atoms by up to 2.1 Å, so the values are of a face that has rearranged, and may no longer end as it was cut."]}, "run_times": {"this_property": ["The learned potential PET-OMat, first guess at the structure, which DFT may not use (8 atoms): 10 s on 4 vCPUs (AMD EPYC).", "The learned potential PET-OMat, screening and relaxations of candidate slabs, 3 runs (at most 128 atoms): from 1.7 min (1 face) to 11 min (13 faces) on 16 vCPUs (AMD EPYC), summing to 16 min.", "r²SCAN relaxation in a fixed cell, 6 runs (cell with vacuum): from 21 s (32 atoms, 10 k-points, 5 steps) to 98 s (96 atoms, 6 k-points, 5 steps) on 16 vCPUs (AMD EPYC), summing to 5.2 min.", "r²SCAN single point, 5 runs: from 11 s (8 atoms, 96 k-points) to 54 s (32 atoms, 12 k-points, cell with vacuum) on 4 vCPUs (AMD EPYC), summing to 2.1 min.", "r²SCAN single point, 7 runs (cell with vacuum): from 15 s (64 atoms, 2 k-points) to 59 s (96 atoms, 6 k-points) on 16 vCPUs (AMD EPYC), summing to 4.3 min.", "r²SCAN single point with band energies, 3 runs (cell with vacuum): from 59 s (48 atoms, 12 k-points, bands at 21 k-points) to 3.2 min (96 atoms, 6 k-points, bands at 17 k-points) on 16 vCPUs (AMD EPYC), summing to 6.7 min.", "r²SCAN single point with band energies, 2 runs (8 atoms, bands at 1 k-point): 5 s (54 k-points) and 6 s (72 k-points) on 4 vCPUs (AMD EPYC).", "HSE06 single point with band energies (8 atoms, 72 k-points, bands at 2 k-points): 12 s on 16 vCPUs (AMD EPYC).", "HSE06 single point, 3 runs (cell with vacuum): from 80 s (32 atoms, 8 k-points) to 3.1 min (64 atoms, 4 k-points) on 16 vCPUs (AMD EPYC), summing to 6.2 min.", "Together these used 10 vCPU-hours.", "These runs were for 3 cuts of its faces together."]}}